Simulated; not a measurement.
{"formula": "Ti3Ir2Pd", "space_group": "P4/mmm", "property": "plasma frequency and Fermi velocity", "method": {"name": "r²SCAN", "program": "The DFT code and BoltzTraP2 26.3.1", "known_error": "In our tests on 28 metals, its plasma frequencies missed the measured ones by 13% in the median and were mostly too high, most of all in the magnets Fe and FeSn, at 1.7 and 2.6 times the measured."}, "notes": ["BoltzTraP2 interpolated the bands from 510 irreducible k-points. The sums over the Fermi surface are at 300 K, without spin–orbit coupling. The plasma frequency is Drude's, unscreened. All electrons are taken to have one mean free path λ, which isn't calculated. Correlations that make electrons heavier are left out.", "These are the figures of the magnetic order that is given, and can change much with that order.", "The remaining notes are on the crystal's structure and ground state.", "r²SCAN can give a metal moments that are too large, or that the real one lacks, and can choose the wrong order."], "values": {"plasma_frequency_eV": 4.13, "rms_fermi_velocity_1e5_m_per_s": 3.59, "resistivity_times_mean_free_path_1e-16_ohm_m2": 11.3, "lowest_plasma_frequency_eV": 3.03, "highest_plasma_frequency_eV": 4.58, "resistivity_times_mean_free_path_along_best_axis_1e-16_ohm_m2": 9.02, "resistivity_times_mean_free_path_along_worst_axis_1e-16_ohm_m2": 23.1, "spin_polarisation_of_current_percent": 16}, "structure": {"cell": {"a": 2.912, "c": 10.711}, "sites": [["Ti", "1a", 0, 0, 0], ["Ti", "2g", 0, 0, 0.323], ["Ir", "2h", 0.5, 0.5, 0.1575], ["Pd", "1d", 0.5, 0.5, 0.5]], "relaxed_in": "r²SCAN", "starting_structure": "a calculated one from the Alexandria database"}, "ground_state": {"method": "r²SCAN", "program": "dft", "energy_above_hull_meV_per_atom": 19, "magnetic_order": "ferromagnetic"}, "notes_on_the_results": {"notes": ["The plasma frequency is 4.58 eV in the ab plane and 3.03 along c, with a root mean square of 4.13.", "The resistivity times λ is 9.02 × 10⁻¹⁶ Ω m² in the ab plane and 23.1 along c, with a harmonic mean of 11.3.", "The mean plasma frequency is 3.14 eV for the majority spin and 2.68 eV for the minority spin, which add in squares. In these sums the two spins have 0.50 and 0.27 states per eV and atom, with root-mean-square velocities of 3.38 and 3.96 × 10⁵ m/s. With one relaxation time, the current's spin polarisation is 16%, in favour of the majority spin."]}, "run_times": {"this_property": ["r²SCAN single point with band energies, 5 runs (6 atoms, 1,152 k-points, spin-polarised): from 11 s (bands at 84 k-points) to 24 s (bands at 225 k-points) on 16 vCPUs (AMD EPYC), summing to 92 s.", "BoltzTraP2, band interpolation and Boltzmann transport, 3 runs (6 atoms): from 7 s (16 bands, 84 irreducible k-points) to 11 s (17 bands, 510 irreducible k-points) on 4 vCPUs (Intel Xeon), summing to 26 s.", "Together these used 26 vCPU-minutes."]}}